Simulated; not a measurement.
{"formula": "Ag2CuAsSe4", "space_group": "I-4", "property": "phonon spectrum", "method": {"name": "harmonic phonons by finite displacements in r²SCAN+rVV10", "program": "Our DFT code for the forces and phonopy 4.13 for the interpolation, with our own scripts for the force constants and sums", "known_error": "In our tests of r²SCAN, 11 of 136 crystals with a measured structure had an imaginary mode, and in 7 crystals whose lowest mode was at 20i to 73i cm⁻¹, VASP's lay within 9 cm⁻¹ of it."}, "notes": ["The force constants are from frozen waves at 4 distinct wavevectors, on a superlattice that is at least 11 Å across. The softest waves were calculated again with more k-points.", "The electrons are smeared by 0.15 eV, which weakens any anomaly that comes from the Fermi surface.", "The zone's boundary is listed only where a wave doubles the cell.", "In a metal an imaginary mode can depend on the functional: in our test on a compound without moments, one of about 70i cm⁻¹ in r²SCAN was a real 75 in PBEsol.", "The k-points can move a metal's low modes far: in our tests a denser mesh raised one by half in one metal, and made a large imaginary one real in another.", "The dispersion's lines are in the reciprocal axes of the conventional cell, and run from Γ up to the wave that doubles the primitive cell. A point with * is interpolated, which is least sure for the lowest branches, and can make a real mode imaginary. A mode with * that lies below the lowest calculated one may be the interpolation's own error.", "A negative frequency is an imaginary one.", "Wavevectors q are in the reciprocal axes of the conventional cell.", "The remaining notes are on the crystal's structure and ground state.", "r²SCAN+rVV10 puts Cu's and Ag's filled d levels too high, so such a compound's gap is typically 0.6 to 1.1 eV too narrow, and can close."], "caution": "Some of these results are doubtful; see the notes after them.", "values": {"has_imaginary_modes": true, "most_imaginary_frequency_cm-1": -18, "most_imaginary_at": "Γ", "highest_frequency_cm-1": 256, "optical_frequencies_at_gamma_cm-1": [-18, -18, 41, 59, 71, 71, 120, 120, 132, 148, 149, 157, 157, 167, 185, 193, 193, 209, 242, 242, 248], "frequencies_at_zone_boundary_cm-1": {"q = (0, 0, 1)": [14, 14, 30, 35, 35, 49, 64, 64, 99, 102, 125, 125, 139, 151, 153, 153, 182, 183, 194, 194, 205, 254, 254, 254], "q = (1/2, 0, 1/2)": [17, 27, 34, 37, 47, 58, 65, 69, 97, 102, 107, 124, 139, 149, 155, 160, 173, 185, 197, 198, 204, 242, 247, 255], "q = (1/2, 1/2, 0)": [22, 27, 32, 33, 37, 43, 58, 65, 103, 108, 119, 125, 143, 144, 152, 155, 183, 183, 192, 200, 205, 247, 251, 253]}, "dispersion_cm-1": {"(ζ, 0, 0)": {"ζ = 0": [-18, -18, 0, 0, 0, 41, 59, 71, 71, 120, 120, 132, 148, 149, 157, 157, 167, 185, 193, 193, 209, 242, 242, 248], "ζ = 1/4*": [-11, 13, 25, 25, 41, 51, 61, 69, 71, 113, 116, 132, 143, 149, 155, 160, 169, 184, 195, 196, 207, 242, 244, 248], "ζ = 1/2*": [22, 29, 32, 37, 46, 58, 61, 72, 93, 106, 107, 126, 139, 148, 155, 161, 174, 185, 196, 198, 205, 243, 246, 254], "ζ = 3/4*": [23, 28, 32, 34, 40, 51, 60, 68, 101, 109, 116, 118, 140, 148, 152, 158, 179, 184, 195, 197, 205, 249, 252, 255], "ζ = 1": [14, 14, 30, 35, 35, 49, 64, 64, 99, 102, 125, 125, 139, 151, 153, 153, 182, 183, 194, 194, 205, 254, 254, 254]}, "(ζ, ζ, 0)": {"ζ = 0": [-18, -18, 0, 0, 0, 41, 59, 71, 71, 120, 120, 132, 148, 149, 157, 157, 167, 185, 193, 193, 209, 242, 242, 248], "ζ = 1/12*": [-19, -13, 11, 16, 24, 42, 60, 70, 71, 118, 120, 133, 147, 148, 156, 158, 168, 185, 193, 194, 208, 242, 242, 247], "ζ = 1/8*": [-19, -2, 17, 21, 34, 43, 60, 69, 72, 115, 120, 133, 146, 148, 156, 159, 168, 185, 194, 195, 208, 242, 243, 247], "ζ = 1/4*": [-12, 23, 29, 31, 42, 56, 64, 68, 75, 107, 117, 131, 144, 146, 154, 160, 172, 185, 194, 198, 207, 244, 246, 249], "ζ = 3/8*": [19, 27, 30, 35, 42, 47, 59, 67, 95, 107, 116, 128, 143, 144, 154, 157, 177, 186, 192, 200, 206, 246, 249, 252], "ζ = 1/2": [22, 27, 32, 33, 37, 43, 58, 65, 103, 108, 119, 125, 143, 144, 152, 155, 183, 183, 192, 200, 205, 247, 251, 253]}, "(0, 0, ζ)": {"ζ = 0": [-18, -18, 0, 0, 0, 41, 59, 71, 71, 120, 120, 132, 148, 149, 157, 157, 167, 185, 193, 193, 209, 242, 242, 248], "ζ = 1/6*": [-18, -18, 11, 11, 17, 40, 59, 71, 71, 121, 121, 132, 146, 150, 156, 156, 168, 185, 193, 193, 209, 242, 242, 248], "ζ = 1/4*": [-18, -18, 15, 15, 25, 40, 59, 70, 70, 121, 121, 131, 145, 151, 156, 156, 169, 185, 193, 193, 209, 243, 243, 248], "ζ = 1/2*": [-13, -13, 26, 26, 35, 46, 63, 68, 68, 122, 122, 126, 142, 151, 155, 155, 174, 185, 194, 194, 208, 248, 248, 251], "ζ = 3/4*": [9, 9, 32, 33, 33, 49, 65, 65, 81, 116, 124, 124, 140, 151, 153, 153, 179, 184, 194, 194, 206, 252, 252, 253], "ζ = 1": [14, 14, 30, 35, 35, 49, 64, 64, 99, 102, 125, 125, 139, 151, 153, 153, 182, 183, 194, 194, 205, 254, 254, 254]}}, "density_of_states": {"bin_width_cm-1": 20, "percent_of_modes": [3, 15, 8, 8, 2, 9, 5, 15, 4, 13, 4, 0, 12], "percent_imaginary": 0.8}, "mean_frequency_cm-1": null, "zero_point_energy_meV_per_atom": null, "vibrational_entropy_J_per_K_mol_atoms": null, "isochoric_heat_capacity_J_per_K_mol_atoms": null}, "structure": {"cell": {"a": 5.946, "c": 10.825}, "sites": [["Ag", "2a", 0, 0, 0], ["Ag", "2c", 0, 0.5, 0.25], ["Cu", "2b", 0, 0, 0.5], ["As", "2d", 0, 0.5, 0.75], ["Se", "8g", 0.214, 0.2524, 0.622]], "relaxed_in": "r²SCAN+rVV10", "starting_structure": "a calculated one from the Alexandria database"}, "ground_state": {"method": "r²SCAN+rVV10", "program": "our DFT code", "energy_above_hull_meV_per_atom": 35, "magnetic_order": "none"}, "notes_on_the_results": {"notes": ["There are imaginary modes at 1 of the 4 wavevectors that were calculated. The lowest calculated mode is 18i cm⁻¹ at Γ. It has 58% of its kinetic energy on Ag and 34% on Se, and moves the atoms mostly perpendicular to c. Ag moves furthest. So the crystal, as calculated, would probably distort at 0 K, unless zero-point motion prevents it. Heat can make such a structure stable, which harmonic phonons can't show.", "The sums over the modes don't count as values, since they need every mode to be real. With every imaginary mode, which is 0.8% of all, taken as a real one of the same size, the sums over the zone give a mean frequency of 128 cm⁻¹, a zero-point energy of 23.8 meV per atom, and at 298 K an entropy of 43.8 and a heat capacity of 23.9 J/(K·mol of atoms). The lowest gap in the spectrum runs from 209 to 242 cm⁻¹.", "It's calculated as a metal, without LO–TO splitting, so if the real crystal has a gap, the top of each band of modes may be too low."]}, "run_times": {"this_property": ["Our DFT code, r²SCAN+rVV10 single point, 106 runs: from 18 s (8 atoms, 576 k-points) to 4.4 min (16 atoms, 576 k-points) on 16 vCPUs, summing to 3.3 h.", "phonopy, phonon spectrum and thermal properties from given force constants (8 atoms): 2 s on 4 vCPUs (AMD EPYC).", "phonopy, phonon density of states from given force constants (8 atoms): 1 s on 4 vCPUs (AMD EPYC).", "phonopy, phonon dispersion from given force constants (8 atoms): 1 s on 4 vCPUs (AMD EPYC).", "Together these used 53 vCPU-hours."]}}